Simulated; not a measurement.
{"formula": "FeInIrO6", "space_group": "P-31c", "property": "a calculation that gave no result", "of": {"calculation": "magnetocrystalline anisotropy", "settings": {"functional": "r2SCAN", "self-consistent": false}}, "method": {"name": "magnetocrystalline anisotropy, for the crystal as relaxed in r²SCAN+U (U = 2.5 eV on Fe)", "program": "dft"}, "notes": ["The remaining notes are on the crystal's structure and ground state.", "The ground state's band edges weren't searched for again with spin–orbit coupling, so its gap with that may be too wide. The ground state's two gaps alone don't show whether spin–orbit coupling has inverted the bands.", "The magnetic orders were compared without spin–orbit coupling, which is strong on Ir, and can change which is lowest.", "r²SCAN+U can choose the wrong magnetic order, or give one to a crystal that really has none."], "caution": "The crystal's structure or ground state is in some doubt; see the notes after the results.", "structure": {"cell": {"a": 5.203, "c": 8.589}, "sites": [["Fe", "2b", 0, 0, 0], ["In", "2c", "1/3", "2/3", 0.25], ["Ir", "2d", "2/3", "1/3", 0.25], ["O", "12i", 0.0318, 0.3521, 0.6244]], "relaxed_in": "r²SCAN+U (U = 2.5 eV on Fe)", "starting_structure": "a calculated one from the Alexandria database"}, "ground_state": {"method": "r²SCAN+U", "program": "dft", "energy_above_hull_meV_per_atom": 145, "magnetic_order": "antiferromagnetic", "kind_of_order_is_decided_in_this_method": false}, "notes_on_the_results": {"notes": ["The anisotropy is not settled, since the spins' response to spin–orbit coupling comes out unstable. An unstable response may be the method's fault, or the calculated collinear order may be no minimum.", "The remaining notes are on the crystal's structure and ground state.", "The magnetic order is undecided, since the states that were compared may fill their orbitals differently.", "In its magnetic order, a distortion strains the crystal by up to 0.3% and shifts atoms by up to 0.02 Å, which is averaged out in the structure that is given.", "The crystal has moments on Ir, which has no U, and in our tests on such compounds so narrow a gap in r²SCAN+U was typically a seventh of HSE06's."]}, "run_times": {"this_calculation": ["r²SCAN single point with force-theorem magnetic anisotropy, stopped by an error, 3 runs (36 atoms, 54 k-points, spin-polarised): 89 s to 2.8 min each on 16 vCPUs (AMD EPYC), summing to 5.8 min."]}}